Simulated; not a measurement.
{"series": "Capture at the levels of C_O–C_O in Hf₀.₅Zr₀.₅O₂ in hafnia's polar orthorhombic form, with Hf and Zr in alternate (001) planes", "what_changes": "the charge", "about": "These values are gathered from the members' own records, and the series may have further members that aren't given here. A pair of members is compared in the methods that have both. The methods disagree on it if two put it in opposite orders, each by more than any stated margin, and it's otherwise too close to tell if one is within that margin. Signs are counted likewise. A percentage is null where the mean size is within the margin. Agreement between methods doesn't show that they're right.", "quantities": [{"quantity": "the level above the valence band, in eV", "methods_and_checks": ["DFT, in supercells of 120 to 224 sites, with the screened hybrid HSE06, r²SCAN with 1/ε∞ of exact exchange (DD-r²SCAN), the middle-range hybrid HISS and plain r²SCAN. Each has its own band edges and its own curves, along the line between the two charges' minima. A small v is a vacancy. HSE06's levels passed their lab check, missing 55 measured ones, mostly in Si, Ge and GaN, by 0.13 eV on average (10% of the gap), while HISS's and r²SCAN's failed it. HSE06's differences within a host missed by 0.14 eV, nearly their own mean size, its only three in oxides were about 0.4 eV too shallow, and no gate oxide or silicon nitride was checked."], "members": [{"member": "(+1/0)", "note": "It lies on site 3 of O's 4 kinds (2 Hf and 2 Zr at a mean 2.19 Å in the crystal) and site 4 of O's 4 kinds (2 Hf and 2 Zr at a mean 2.19 Å in the crystal). +1 is never the stable charge.", "HSE06": 3.36, "DD-r²SCAN": 3.78, "HISS": 4.03, "r²SCAN": 2.61}, {"member": "(0/-1)", "note": "It lies on site 3 of O's 4 kinds (2 Hf and 2 Zr at a mean 2.19 Å in the crystal) and site 4 of O's 4 kinds (2 Hf and 2 Zr at a mean 2.19 Å in the crystal). -1 is never the stable charge.", "HSE06": 4.14, "DD-r²SCAN": 4.5, "HISS": 4.8, "r²SCAN": 3.32}, {"member": "(-1/-2)", "note": "It lies on site 1 of O's 4 kinds (1 Hf and 2 Zr at a mean 2.11 Å in the crystal) and site 4 of O's 4 kinds (2 Hf and 2 Zr at a mean 2.19 Å in the crystal). -1 is never the stable charge. Its own record has further notes.", "HSE06": 3.96, "DD-r²SCAN": 4.4, "HISS": 4.69, "r²SCAN": 3.19}], "agreement": {"margin": 0.03, "all methods": {"on_each_member's_sign": {"agree": 3, "disagree": 0}, "on_each_pair's_order": {"agree": 3, "disagree": 0}}, "DD-r²SCAN against HSE06": {"on_each_member's_sign": {"agree": 3, "disagree": 0}, "on_each_pair's_order": {"agree": 3, "disagree": 0}, "mean_difference": 0.407, "mean_absolute_difference_as_percent_of_the_mean_size": 10.6, "mean_absolute_difference_in_changes_between_members_as_percent_of_their_mean_size": 10.3}, "HISS against HSE06": {"on_each_member's_sign": {"agree": 3, "disagree": 0}, "on_each_pair's_order": {"agree": 3, "disagree": 0}, "mean_difference": 0.687, "mean_absolute_difference_as_percent_of_the_mean_size": 18.0, "mean_absolute_difference_in_changes_between_members_as_percent_of_their_mean_size": 9.0}, "r²SCAN against HSE06": {"on_each_member's_sign": {"agree": 3, "disagree": 0}, "on_each_pair's_order": {"agree": 3, "disagree": 0}, "mean_difference": -0.78, "mean_absolute_difference_as_percent_of_the_mean_size": 20.4, "mean_absolute_difference_in_changes_between_members_as_percent_of_their_mean_size": 9.0}}}, {"quantity": "the mean of the two charges' relaxation energies, in eV", "methods_and_checks": ["DFT, in supercells of 120 to 224 sites, with the screened hybrid HSE06, r²SCAN with 1/ε∞ of exact exchange (DD-r²SCAN), the middle-range hybrid HISS and plain r²SCAN. Each has its own band edges and its own curves, along the line between the two charges' minima. A small v is a vacancy. These missed their lab check: 20 in HSE06, mostly in GaN, were too large by 0.17 eV on average (53% of their mean), as an offset and not a factor, though changes within a host were good to 28%."], "members": [{"member": "(+1/0)", "note": "It lies on site 3 of O's 4 kinds (2 Hf and 2 Zr at a mean 2.19 Å in the crystal) and site 4 of O's 4 kinds (2 Hf and 2 Zr at a mean 2.19 Å in the crystal). +1 is never the stable charge.", "HSE06": 0.96, "DD-r²SCAN": 0.98, "HISS": 1.04, "r²SCAN": 0.89}, {"member": "(0/-1)", "note": "It lies on site 3 of O's 4 kinds (2 Hf and 2 Zr at a mean 2.19 Å in the crystal) and site 4 of O's 4 kinds (2 Hf and 2 Zr at a mean 2.19 Å in the crystal). -1 is never the stable charge.", "HSE06": 0.97, "DD-r²SCAN": 1.01, "HISS": 1.07, "r²SCAN": 0.9}, {"member": "(-1/-2)", "note": "It lies on site 1 of O's 4 kinds (1 Hf and 2 Zr at a mean 2.11 Å in the crystal) and site 4 of O's 4 kinds (2 Hf and 2 Zr at a mean 2.19 Å in the crystal). -1 is never the stable charge. Its own record has further notes.", "HSE06": 0.89, "DD-r²SCAN": 0.91, "HISS": 0.95, "r²SCAN": 0.83}], "agreement": {"margin": 0.03, "all methods": {"on_each_member's_sign": {"agree": 3, "disagree": 0}, "on_each_pair's_order": {"disagree": 0}}, "DD-r²SCAN against HSE06": {"on_each_member's_sign": {"agree": 3, "disagree": 0}, "on_each_pair's_order": {"disagree": 0}, "mean_difference": 0.0267, "mean_absolute_difference_as_percent_of_the_mean_size": 2.8, "mean_absolute_difference_in_changes_between_members_as_percent_of_their_mean_size": 25.0}, "HISS against HSE06": {"on_each_member's_sign": {"agree": 3, "disagree": 0}, "on_each_pair's_order": {"disagree": 0}, "mean_difference": 0.08, "mean_absolute_difference_as_percent_of_the_mean_size": 8.5, "mean_absolute_difference_in_changes_between_members_as_percent_of_their_mean_size": 50.0}, "r²SCAN against HSE06": {"on_each_member's_sign": {"agree": 3, "disagree": 0}, "on_each_pair's_order": {"disagree": 0}, "mean_difference": -0.0667, "mean_absolute_difference_as_percent_of_the_mean_size": 7.1, "mean_absolute_difference_in_changes_between_members_as_percent_of_their_mean_size": 12.5}}}, {"quantity": "the classical barrier to capturing an electron, in eV, where the level is in the gap and the curves give one under 2.5", "methods_and_checks": ["DFT, in supercells of 120 to 224 sites, with the screened hybrid HSE06, r²SCAN with 1/ε∞ of exact exchange (DD-r²SCAN), the middle-range hybrid HISS and plain r²SCAN. Each has its own band edges and its own curves, along the line between the two charges' minima. A small v is a vacancy. These missed their lab check: half of 16 in HSE06 were 0.12 to 2.3 eV where the measured activation energy is under 0.09, so a high one doesn't show that the real capture is slow."], "members": [{"member": "(+1/0)", "note": "It lies on site 3 of O's 4 kinds (2 Hf and 2 Zr at a mean 2.19 Å in the crystal) and site 4 of O's 4 kinds (2 Hf and 2 Zr at a mean 2.19 Å in the crystal). +1 is never the stable charge."}, {"member": "(0/-1)", "note": "It lies on site 3 of O's 4 kinds (2 Hf and 2 Zr at a mean 2.19 Å in the crystal) and site 4 of O's 4 kinds (2 Hf and 2 Zr at a mean 2.19 Å in the crystal). -1 is never the stable charge. r²SCAN's rests on an extended curve.", "HSE06": 0.09, "r²SCAN": 0.02}, {"member": "(-1/-2)", "note": "It lies on site 1 of O's 4 kinds (1 Hf and 2 Zr at a mean 2.11 Å in the crystal) and site 4 of O's 4 kinds (2 Hf and 2 Zr at a mean 2.19 Å in the crystal). -1 is never the stable charge. Its own record has further notes.", "r²SCAN": 0.08}]}, {"quantity": "the classical barrier to capturing a hole, in eV, where the level is in the gap and the curves give one under 2.5", "methods_and_checks": ["DFT, in supercells of 120 to 224 sites, with the screened hybrid HSE06, r²SCAN with 1/ε∞ of exact exchange (DD-r²SCAN), the middle-range hybrid HISS and plain r²SCAN. Each has its own band edges and its own curves, along the line between the two charges' minima. A small v is a vacancy. These missed their lab check: half of 16 in HSE06 were 0.12 to 2.3 eV where the measured activation energy is under 0.09, so a high one doesn't show that the real capture is slow."], "members": [{"member": "(+1/0)", "note": "It lies on site 3 of O's 4 kinds (2 Hf and 2 Zr at a mean 2.19 Å in the crystal) and site 4 of O's 4 kinds (2 Hf and 2 Zr at a mean 2.19 Å in the crystal). +1 is never the stable charge."}, {"member": "(0/-1)", "note": "It lies on site 3 of O's 4 kinds (2 Hf and 2 Zr at a mean 2.19 Å in the crystal) and site 4 of O's 4 kinds (2 Hf and 2 Zr at a mean 2.19 Å in the crystal). -1 is never the stable charge. HSE06's is over 2.5."}, {"member": "(-1/-2)", "note": "It lies on site 1 of O's 4 kinds (1 Hf and 2 Zr at a mean 2.11 Å in the crystal) and site 4 of O's 4 kinds (2 Hf and 2 Zr at a mean 2.19 Å in the crystal). -1 is never the stable charge. Its own record has further notes. HSE06's is over 2.5."}]}]}